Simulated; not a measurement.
{"formula": "TlAgPuCl6", "space_group": "P-31c", "property": "Bader charges", "method": {"name": "r²SCAN+U (U = 1 eV on Pu), with Bader's analysis of the density", "program": "our DFT code", "known_error": "In our tests on over 100 crystals, our DFT code's and VASP's mean charges of an element differed by 0.01 e in the median, and by about 0.3 e at most, in perchlorates, where our DFT code's match a calculation with all the electrons."}, "notes": ["A Bader charge is not an oxidation state: in a salt it's usually smaller, and in an alloy it also counts how the atoms share the space.", "Our own script averages the atoms' charges, and gives any maximum of the density on a bond between two like atoms of a non-metal or metalloid to those atoms.", "The values leave out spin–orbit coupling.", "The remaining notes are on the crystal's structure and ground state.", "An order of f orbitals can distort a crystal far more here than it really does.", "r²SCAN+U can choose the wrong magnetic order, or give one to a crystal that really has none."], "caution": "The crystal's structure or ground state is in some doubt; see the notes after the results.", "structure": {"cell": {"a": 6.911, "c": 14.001}, "sites": [["Tl", "2b", 0, 0, 0], ["Ag", "2c", "1/3", "2/3", 0.25], ["Pu", "2d", "2/3", "1/3", 0.25], ["Cl", "12i", 0.0146, 0.3669, 0.642]], "relaxed_in": "r²SCAN+U (U = 1 eV on Pu)", "starting_structure": "a calculated one from the Alexandria database"}, "values": {"mean_charges_e": {"Tl": 0.82, "Ag": 0.65, "Pu": 2.3, "Cl": -0.63}, "mean_basin_volumes_Å3": {"Tl": 33.6, "Ag": 19.6, "Pu": 18.1, "Cl": 33.4}}, "ground_state": {"method": "r²SCAN+U", "program": "our DFT code", "energy_above_hull_meV_per_atom": 20, "magnetic_order": "antiferromagnetic", "kind_of_order_is_decided_in_this_method": false}, "notes_on_the_results": {"notes": ["The basins leave out 6% of the cell, where the density is under 0.001 electrons per bohr³.", "The remaining notes are on the crystal's structure and ground state.", "The ground state's moments on plutonium are the spins alone, without the orbital moments that spin–orbit coupling brings. The real moments on plutonium, and their order, may be quite different, or they may vanish.", "The magnetic order is undecided, since the lowest states are too close to rank with confidence.", "An order of the f orbitals strains the crystal by up to 1.4% and shifts atoms by up to 0.04 Å, which is averaged out in the structure that is given."]}, "run_times": {"this_property": ["Our DFT code, r²SCAN+U single point with Bader charges (18 atoms, 75 k-points, spin-polarised): 2.1 min on 16 vCPUs (Intel Xeon)."]}}